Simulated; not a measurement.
{"formula": "Ag6RuF12", "space_group": "R-3", "property": "lattice thermal conductivity", "of": {"temperature_K": 300}, "method": {"name": "the phonons' Boltzmann equation with three-phonon, four-phonon and isotope scattering but none by spins, and wave-like tunnelling between branches, on forces from r²SCAN", "program": "The DFT code, phono3py 4.13 and FourPhonon 1.3, with our own scripts for the force constants", "known_error": "In our tests near 300 K, some in PBEsol, crystals that were too anharmonic for this method or had imaginary modes came out at 0.3 to 4 times the measured value."}, "notes": ["The crystal is taken as perfectly ordered, and any mixing of its elements on one kind of site, as in a solid solution, would usually lower the conductivity, and greatly if their masses differ widely.", "The forces are those of the antiferromagnetic state that was calculated, at 0 K. Heat that the spins carry is left out, and so is their scattering of phonons. That scattering would lower the lattice's part, above all where the spins are disordered. In our test at 300 K, MnF₂, MnO and MnTe, and NiO and Fe₂O₃ with a U, came out at 0.7 to 1.4 times their measured conductivities, but Cr₂O₃ at 3.4 times.", "An element's sites are numbered in the order in which the structure lists them.", "Wavevectors q are in the reciprocal axes of the conventional cell.", "The remaining notes are on the crystal's structure and ground state.", "r²SCAN can choose the wrong magnetic order, or give one to a crystal that really has none."], "caution": "Some of these results are doubtful; see the notes after them.", "structure": {"cell": {"a": 10.084, "c": 9.777}, "sites": [["Ag", "18f", 0.0348, 0.2475, 0.6466], ["Ru", "3a", 0, 0, 0], ["F", "18f", 0.0159, 0.2261, 0.3943], ["F", "18f", 0.0526, 0.1772, 0.8924]], "relaxed_in": "r²SCAN", "starting_structure": "a calculated one from the Alexandria database"}, "values": {"conductivity_W_per_m_K": null}, "ground_state": {"method": "r²SCAN", "program": "dft", "energy_above_hull_meV_per_atom": 12, "magnetic_order": "antiferromagnetic"}, "notes_on_the_results": {"notes": ["The conductivity isn't settled, since at 300 K the calculated widths of its phonons are on average 18.2% of their frequencies, counting none as over 100%, and we trust this perturbation theory only up to 8%. Without four-phonon scattering, whose calculated rates are unsure once they are so high, the mean width would be 10.4%. The fitted force constants give no imaginary phonon.", "The solution itself came to 0.57 W/(m K), as a mean over directions. That and the figures below may be far off, and count as no values. In our tests, crystals that were too anharmonic mostly came out at 0.4 to 0.9 times their measured conductivities, but CuI at 4 times. The force constants were fitted to the forces in 38 randomly displaced supercells, without the long-range forces of Born charges, for which the crystal's gap in r²SCAN is too narrow.", "By direction, the solution came to 0.62 W/(m K) in the plane of a and b, and 0.48 along c.", "The heat capacity is 2.47 MJ/(m³ K). In displacements as large as classical thermal motion's, the cubic forces are 25% of the harmonic ones. The strongest bonds set that figure, which says little of a loosely held atom. Over all the modes, most of which carry little heat, the phonons' widths are on average 18.2% of their frequencies, and would be 10.4% without four-phonon scattering. Four-phonon collisions make 33% of the scattering of those that carry the heat.", "Half of the heat is carried by phonons below 27 cm⁻¹, and nine tenths below 151, in a spectrum that reaches 578 and whose widest gap runs from 386 to 494. Half is carried by free paths of over 2.6 nm, in modes that hold 0.76% of the heat capacity. Half is carried by phonons that are faster than 1.1 km/s, and half by those that live longer than 1.8 ps. These medians follow whichever modes still carry the heat, so more scattering can raise them.", "By frequency, in steps of 25 cm⁻¹ from zero, the shares of the heat are 47, 29, 7, 4, 2, 1, 1, 1, 3 and 1%, with 4% above 250. By branch, counted from the lowest at each wavevector, the first 6 carry 24, 30, 16, 4, 3 and 2%, and the other 51 together 23%.", "These are the 8 modes with the largest shares of the heat on this mesh of 375 wavevectors, each with its number of equivalent wavevectors, its frequency, speed and lifetime, and their joint share: branch 1 at q = (1/5, 0, 0), ×6, 8 cm⁻¹, 1.1 km/s, 20 ps, 6.2%; branch 3 at q = (0, 0, 1/5), ×2, 22 cm⁻¹, 3.2 km/s, 5.3 ps, 4.2%; branch 2 at q = (0, 1/5, 1/5), ×6, 16 cm⁻¹, 1.6 km/s, 7.5 ps, 3.8%; branch 2 at q = (1/5, 0, 1/5), ×6, 16 cm⁻¹, 1.6 km/s, 7.3 ps, 3.7%; branch 1 at q = (0, 0, 1/5), ×2, 7 cm⁻¹, 1.0 km/s, 36 ps, 2.9%; branch 2 at q = (0, 0, 1/5), ×2, 7 cm⁻¹, 1.0 km/s, 36 ps, 2.9%; branch 3 at q = (1/5, 0, 1/5), ×6, 31 cm⁻¹, 2.7 km/s, 1.9 ps, 2.9%; branch 2 at q = (1/5, 0, 0), ×6, 10 cm⁻¹, 1.2 km/s, 6.9 ps, 2.7%. The modes nearest Γ also stand for the longer waves that the mesh misses, so their shares, and those of the lowest frequencies, depend on the mesh. The four-phonon rates are sampled at random, so the lifetime and share of a mode that is scattered mostly that way can be far off.", "It would be 20% higher without four-phonon scattering, the same with one isotope of each element, and the same by relaxation times. Tunnelling between modes gives 70% of it, or 0.40 W/(m K), which is left out of the shares of the heat above. Our own correction for the longest sound waves, which phono3py's mesh samples poorly, gives 4% of the conductivity. In grains of 100 nm, whose walls scatter every phonon, it is 0.56 W/(m K), or 98% as much. That includes 0.40 W/(m K) of tunnelling, which was calculated again with the walls' scattering added to the modes' widths. Of the heat in those grains, tunnelling aside, half is carried below 28 cm⁻¹ and nine tenths below 165, and the lowest three branches carry 67%. With tunnelling, the conductivity within such a grain is 0.61 W/(m K) along a, 0.61 along b and 0.46 along c. Tunnelling isn't calculated again for the mean values without four-phonon scattering and with one isotope of each element, but is held at 0.40 W/(m K).", "By the fitted force constants, the lowest optical mode at Γ is 52 cm⁻¹, moving the atoms mostly perpendicular to c, with 70% of its kinetic energy on Ag and 30% on F (17% on F2 and 13% on F1); and the lowest mode of the waves that double the cell, at q = (0, 1/2, 1), is 25 cm⁻¹, with 70% of its kinetic energy on Ag and 30% on F (16% on F1 and 14% on F2). Under 40 cm⁻¹ the fit can be off by tens of cm⁻¹, and can hide a weak instability. A mode can be low because its atoms are heavy, so these shares needn't show which atom is held most loosely.", "At 300 K its phonons are strongly damped. Heat then also shifts their frequencies, which is left out, and can change the value by a third or more.", "A separate calculation of its harmonic spectrum, by frozen waves, found no imaginary mode at its own wavevectors.", "The remaining notes are on the crystal's structure and ground state.", "Without a U, the gap in r²SCAN of a compound with moments on an open d shell can be several times too narrow.", "The ground state leaves out spin–orbit coupling, which is strong on Ru, and can change or remove the moments, and with them the order and any gap."]}, "run_times": {"this_property": ["Drawing of randomly displaced supercells: 3 s on 4 vCPUs (Intel Xeon).", "r²SCAN single point, 42 runs (spin-polarised): from 3.1 min (114 atoms, 12 k-points) to 25 min (190 atoms, 18 k-points) on 16 vCPUs, summing to 6.6 h.", "phono3py and FourPhonon, phonon Boltzmann transport with three-phonon scattering and randomly sampled four-phonon processes, after a fit of force constants to given forces (19 atoms, 375 three-phonon q-points): 5.4 min on 16 vCPUs (AMD EPYC).", "Together these used 107 vCPU-hours."]}}